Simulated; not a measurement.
{"series": "On GaF₃(01-12) at its fivefold site, one Ga atom takes one CF₃COO after another", "what_changes": "their number", "about": "These values are gathered from the members' own records, and the series may have further members that aren't given here. A pair of members is compared in the methods that have both. The methods disagree on it if two put it in opposite orders, each by more than any stated margin, and it's otherwise too close to tell if one is within that margin. Signs are counted likewise. A percentage is null where the mean size is within the margin. Agreement between methods doesn't show that they're right.", "quantities": [{"quantity": "the energy to take up the last ligand from its acid, in eV", "methods_and_checks": ["A model of a step in thermal atomic layer etching. Materials and reagents are varied systematically, so this pair needn't be a known or workable etch. Each value is the energy of its equation's right side less the left, so a large positive one is a very unfavourable step. What isn't in square brackets is a gas. Each gas is the one written molecule, though some would condense or form dimers, as those of Al and Ga do strongly. Plane-wave PAW DFT, with no zero-point terms. Learned potentials proposed the structures, r²SCAN+rVV10 converged them, and any other method is a single point on those. RPBE has no dispersion term, so can put a state that dispersion binds, as it does a large adsorbed molecule, far too high. This sort missed our check against the temperatures at which chlorosilanes and TiCl₄ begin to etch fluoride powders, which tests only an order. Over 17 cases, the energy of an atom's whole removal from one flat face in r²SCAN+rVV10 put 28 of 38 like pairs (74%) in the measured order, where the mark was 75% and chance gives 50%. Those cases rest on seven slabs, and no other ligand or sort of surface was tested. With two or more ligands on the atom, one search alone can miss a far lower form. "], "members": [{"member": "1", "note": "[surface] + CF₃COOH → [Ga with 1 CF₃COO] + HF.", "r²SCAN+rVV10": -1.07, "HSE06-D3(BJ)": -0.98, "rev-vdW-DF2": -0.87, "RPBE": -0.31, "ωB97M-V": -1.07}, {"member": "2", "note": "[Ga with 1 CF₃COO] + CF₃COOH → [Ga with 2 CF₃COO] + HF. By a learned potential, the surface with 2 CF₃COO on its Ga atom and 2 F fewer is metastable by about 1.0 eV.", "r²SCAN+rVV10": -0.2, "HSE06-D3(BJ)": 0.11, "rev-vdW-DF2": 0.01, "RPBE": 1.02, "ωB97M-V": -0.2}, {"member": "3", "note": "[Ga with 2 CF₃COO] + CF₃COOH → [Ga with 3 CF₃COO] + HF. With 3 CF₃COO, 1 of the surface's own F has gone to a new site, and that state's energy includes this, on which the methods can differ much. By a learned potential, the surface with 3 CF₃COO on its Ga atom and 3 F fewer is metastable by about 1.7 eV.", "r²SCAN+rVV10": 0.52, "HSE06-D3(BJ)": 0.84, "rev-vdW-DF2": 0.71, "RPBE": 1.75, "ωB97M-V": 0.53}], "agreement": {"margin": 0.03, "all methods but RPBE": {"on_each_member's_sign": {"agree": 2, "disagree": 1}, "on_each_pair's_order": {"agree": 3, "disagree": 0}}, "all methods": {"on_each_member's_sign": {"agree": 2, "disagree": 1}, "on_each_pair's_order": {"agree": 3, "disagree": 0}}, "HSE06-D3(BJ) against r²SCAN+rVV10": {"on_each_member's_sign": {"agree": 2, "disagree": 1}, "on_each_pair's_order": {"agree": 3, "disagree": 0}, "mean_difference": 0.24, "mean_absolute_difference_as_percent_of_the_mean_size": 40.2, "mean_absolute_difference_in_changes_between_members_as_percent_of_their_mean_size": 14.5}, "rev-vdW-DF2 against r²SCAN+rVV10": {"on_each_member's_sign": {"agree": 2, "disagree": 0, "too_close_to_tell": 1}, "on_each_pair's_order": {"agree": 3, "disagree": 0}, "mean_difference": 0.2, "mean_absolute_difference_as_percent_of_the_mean_size": 33.5, "mean_absolute_difference_in_changes_between_members_as_percent_of_their_mean_size": 1.3}, "ωB97M-V against r²SCAN+rVV10": {"on_each_member's_sign": {"agree": 3, "disagree": 0}, "on_each_pair's_order": {"agree": 3, "disagree": 0}, "mean_difference": 0.00333, "mean_absolute_difference_as_percent_of_the_mean_size": 0.6, "mean_absolute_difference_in_changes_between_members_as_percent_of_their_mean_size": 0.6}, "RPBE against r²SCAN+rVV10": {"on_each_member's_sign": {"agree": 2, "disagree": 1}, "on_each_pair's_order": {"agree": 3, "disagree": 0}, "mean_difference": 1.07, "mean_absolute_difference_as_percent_of_the_mean_size": 179.3, "mean_absolute_difference_in_changes_between_members_as_percent_of_their_mean_size": 29.6}}}, {"quantity": "the energy for the atom to leave with its ligands, in eV", "methods_and_checks": ["A model of a step in thermal atomic layer etching. Materials and reagents are varied systematically, so this pair needn't be a known or workable etch. Each value is the energy of its equation's right side less the left, so a large positive one is a very unfavourable step. What isn't in square brackets is a gas. Each gas is the one written molecule, though some would condense or form dimers, as those of Al and Ga do strongly. Plane-wave PAW DFT, with no zero-point terms. Learned potentials proposed the structures, r²SCAN+rVV10 converged them, and any other method is a single point on those. RPBE has no dispersion term, so can put a state that dispersion binds, as it does a large adsorbed molecule, far too high. This sort missed our check against the temperatures at which chlorosilanes and TiCl₄ begin to etch fluoride powders, which tests only an order. Over 17 cases, the energy of an atom's whole removal from one flat face in r²SCAN+rVV10 put 28 of 38 like pairs (74%) in the measured order, where the mark was 75% and chance gives 50%. Those cases rest on seven slabs, and no other ligand or sort of surface was tested. With two or more ligands on the atom, one search alone can miss a far lower form. "], "members": [{"member": "1", "note": "[Ga with 1 CF₃COO] → [vacancy] + GaF₂(CF₃COO). In r²SCAN+rVV10 the vacancy can heal by 1.1 eV.", "r²SCAN+rVV10": 5.48, "HSE06-D3(BJ)": 4.9, "rev-vdW-DF2": 4.34, "RPBE": 2.43, "ωB97M-V": 5.31}, {"member": "2", "note": "[Ga with 2 CF₃COO] → [vacancy] + GaF(CF₃COO)₂. By a learned potential, the surface with 2 CF₃COO on its Ga atom and 2 F fewer is metastable by about 1.0 eV. In r²SCAN+rVV10 the vacancy can heal by 1.1 eV.", "r²SCAN+rVV10": 5.58, "HSE06-D3(BJ)": 4.73, "rev-vdW-DF2": 4.29, "RPBE": 1.5, "ωB97M-V": 5.44}, {"member": "3", "note": "[Ga with 3 CF₃COO] → [vacancy] + Ga(CF₃COO)₃. With 3 CF₃COO, 1 of the surface's own F has gone to a new site, and that state's energy includes this, on which the methods can differ much. By a learned potential, the surface with 3 CF₃COO on its Ga atom and 3 F fewer is metastable by about 1.7 eV. In r²SCAN+rVV10 the vacancy can heal by 1.1 eV.", "r²SCAN+rVV10": 4.95, "HSE06-D3(BJ)": 3.83, "rev-vdW-DF2": 3.52, "RPBE": -0.13, "ωB97M-V": 4.82}], "agreement": {"margin": 0.03, "all methods but RPBE": {"on_each_member's_sign": {"agree": 3, "disagree": 0}, "on_each_pair's_order": {"agree": 2, "disagree": 1}}, "all methods": {"on_each_member's_sign": {"agree": 2, "disagree": 1}, "on_each_pair's_order": {"agree": 2, "disagree": 1}}, "HSE06-D3(BJ) against r²SCAN+rVV10": {"on_each_member's_sign": {"agree": 3, "disagree": 0}, "on_each_pair's_order": {"agree": 2, "disagree": 1}, "mean_difference": -0.85, "mean_absolute_difference_as_percent_of_the_mean_size": 15.9, "mean_absolute_difference_in_changes_between_members_as_percent_of_their_mean_size": 85.7}, "rev-vdW-DF2 against r²SCAN+rVV10": {"on_each_member's_sign": {"agree": 3, "disagree": 0}, "on_each_pair's_order": {"agree": 2, "disagree": 1}, "mean_difference": -1.29, "mean_absolute_difference_as_percent_of_the_mean_size": 24.1, "mean_absolute_difference_in_changes_between_members_as_percent_of_their_mean_size": 46.0}, "ωB97M-V against r²SCAN+rVV10": {"on_each_member's_sign": {"agree": 3, "disagree": 0}, "on_each_pair's_order": {"agree": 3, "disagree": 0}, "mean_difference": -0.147, "mean_absolute_difference_as_percent_of_the_mean_size": 2.7, "mean_absolute_difference_in_changes_between_members_as_percent_of_their_mean_size": 6.3}, "RPBE against r²SCAN+rVV10": {"on_each_member's_sign": {"agree": 2, "disagree": 1}, "on_each_pair's_order": {"agree": 2, "disagree": 1}, "mean_difference": -4.07, "mean_absolute_difference_as_percent_of_the_mean_size": 76.3, "mean_absolute_difference_in_changes_between_members_as_percent_of_their_mean_size": 322.2}}}, {"quantity": "the energy of the whole removal from this site, in eV", "methods_and_checks": ["A model of a step in thermal atomic layer etching. Materials and reagents are varied systematically, so this pair needn't be a known or workable etch. Each value is the energy of its equation's right side less the left, so a large positive one is a very unfavourable step. What isn't in square brackets is a gas. Each gas is the one written molecule, though some would condense or form dimers, as those of Al and Ga do strongly. Plane-wave PAW DFT, with no zero-point terms. Learned potentials proposed the structures, r²SCAN+rVV10 converged them, and any other method is a single point on those. RPBE has no dispersion term, so can put a state that dispersion binds, as it does a large adsorbed molecule, far too high. This sort missed our check against the temperatures at which chlorosilanes and TiCl₄ begin to etch fluoride powders, which tests only an order. Over 17 cases, the energy of an atom's whole removal from one flat face in r²SCAN+rVV10 put 28 of 38 like pairs (74%) in the measured order, where the mark was 75% and chance gives 50%. Those cases rest on seven slabs, and no other ligand or sort of surface was tested. With two or more ligands on the atom, one search alone can miss a far lower form. "], "members": [{"member": "1", "note": "[surface] + CF₃COOH → [vacancy] + GaF₂(CF₃COO) + HF. In r²SCAN+rVV10 the vacancy can heal by 1.1 eV.", "r²SCAN+rVV10": 4.41, "HSE06-D3(BJ)": 3.92, "rev-vdW-DF2": 3.47, "RPBE": 2.13, "ωB97M-V": 4.23}, {"member": "2", "note": "[surface] + 2 CF₃COOH → [vacancy] + GaF(CF₃COO)₂ + 2 HF. In r²SCAN+rVV10 the vacancy can heal by 1.1 eV.", "r²SCAN+rVV10": 4.32, "HSE06-D3(BJ)": 3.86, "rev-vdW-DF2": 3.43, "RPBE": 2.21, "ωB97M-V": 4.17}, {"member": "3", "note": "[surface] + 3 CF₃COOH → [vacancy] + Ga(CF₃COO)₃ + 3 HF. In r²SCAN+rVV10 the vacancy can heal by 1.1 eV.", "r²SCAN+rVV10": 4.2, "HSE06-D3(BJ)": 3.8, "rev-vdW-DF2": 3.37, "RPBE": 2.34, "ωB97M-V": 4.08}], "agreement": {"margin": 0.03, "all methods but RPBE": {"on_each_member's_sign": {"agree": 3, "disagree": 0}, "on_each_pair's_order": {"agree": 3, "disagree": 0}}, "all methods": {"on_each_member's_sign": {"agree": 3, "disagree": 0}, "on_each_pair's_order": {"agree": 0, "disagree": 3}}, "HSE06-D3(BJ) against r²SCAN+rVV10": {"on_each_member's_sign": {"agree": 3, "disagree": 0}, "on_each_pair's_order": {"agree": 3, "disagree": 0}, "mean_difference": -0.45, "mean_absolute_difference_as_percent_of_the_mean_size": 10.4, "mean_absolute_difference_in_changes_between_members_as_percent_of_their_mean_size": 42.9}, "rev-vdW-DF2 against r²SCAN+rVV10": {"on_each_member's_sign": {"agree": 3, "disagree": 0}, "on_each_pair's_order": {"agree": 3, "disagree": 0}, "mean_difference": -0.887, "mean_absolute_difference_as_percent_of_the_mean_size": 20.6, "mean_absolute_difference_in_changes_between_members_as_percent_of_their_mean_size": 52.4}, "ωB97M-V against r²SCAN+rVV10": {"on_each_member's_sign": {"agree": 3, "disagree": 0}, "on_each_pair's_order": {"agree": 3, "disagree": 0}, "mean_difference": -0.15, "mean_absolute_difference_as_percent_of_the_mean_size": 3.5, "mean_absolute_difference_in_changes_between_members_as_percent_of_their_mean_size": 28.6}, "RPBE against r²SCAN+rVV10": {"on_each_member's_sign": {"agree": 3, "disagree": 0}, "on_each_pair's_order": {"agree": 0, "disagree": 3}, "mean_difference": -2.08, "mean_absolute_difference_as_percent_of_the_mean_size": 48.3, "mean_absolute_difference_in_changes_between_members_as_percent_of_their_mean_size": 200.0}}}, {"quantity": "the energy of the whole removal from the bulk crystal, in eV", "methods_and_checks": ["A model of a step in thermal atomic layer etching. Materials and reagents are varied systematically, so this pair needn't be a known or workable etch. Each value is the energy of its equation's right side less the left, so a large positive one is a very unfavourable step. What isn't in square brackets is a gas. Each gas is the one written molecule, though some would condense or form dimers, as those of Al and Ga do strongly. Plane-wave PAW DFT, with no zero-point terms. Learned potentials proposed the structures, r²SCAN+rVV10 converged them, and any other method is a single point on those. RPBE has no dispersion term, so can put a state that dispersion binds, as it does a large adsorbed molecule, far too high. This sort missed our check against the temperatures at which chlorosilanes and TiCl₄ begin to etch fluoride powders, which tests only an order. Over 17 cases, the energy of an atom's whole removal from one flat face in r²SCAN+rVV10 put 28 of 38 like pairs (74%) in the measured order, where the mark was 75% and chance gives 50%. Those cases rest on seven slabs, and no other ligand or sort of surface was tested. With two or more ligands on the atom, one search alone can miss a far lower form. "], "members": [{"member": "1", "note": "[Ga's share of the crystal] + CF₃COOH → GaF₂(CF₃COO) + HF.", "r²SCAN+rVV10": 2.58, "HSE06-D3(BJ)": 2.22, "rev-vdW-DF2": 1.95, "RPBE": 0.99, "ωB97M-V": 2.44}, {"member": "2", "note": "[Ga's share of the crystal] + 2 CF₃COOH → GaF(CF₃COO)₂ + 2 HF.", "r²SCAN+rVV10": 2.49, "HSE06-D3(BJ)": 2.16, "rev-vdW-DF2": 1.91, "RPBE": 1.07, "ωB97M-V": 2.38}, {"member": "3", "note": "[Ga's share of the crystal] + 3 CF₃COOH → Ga(CF₃COO)₃ + 3 HF.", "r²SCAN+rVV10": 2.37, "HSE06-D3(BJ)": 2.1, "rev-vdW-DF2": 1.85, "RPBE": 1.19, "ωB97M-V": 2.28}], "agreement": {"margin": 0.03, "all methods but RPBE": {"on_each_member's_sign": {"agree": 3, "disagree": 0}, "on_each_pair's_order": {"agree": 3, "disagree": 0}}, "all methods": {"on_each_member's_sign": {"agree": 3, "disagree": 0}, "on_each_pair's_order": {"agree": 0, "disagree": 3}}, "HSE06-D3(BJ) against r²SCAN+rVV10": {"on_each_member's_sign": {"agree": 3, "disagree": 0}, "on_each_pair's_order": {"agree": 3, "disagree": 0}, "mean_difference": -0.32, "mean_absolute_difference_as_percent_of_the_mean_size": 12.9, "mean_absolute_difference_in_changes_between_members_as_percent_of_their_mean_size": 42.9}, "rev-vdW-DF2 against r²SCAN+rVV10": {"on_each_member's_sign": {"agree": 3, "disagree": 0}, "on_each_pair's_order": {"agree": 3, "disagree": 0}, "mean_difference": -0.577, "mean_absolute_difference_as_percent_of_the_mean_size": 23.3, "mean_absolute_difference_in_changes_between_members_as_percent_of_their_mean_size": 52.4}, "ωB97M-V against r²SCAN+rVV10": {"on_each_member's_sign": {"agree": 3, "disagree": 0}, "on_each_pair's_order": {"agree": 3, "disagree": 0}, "mean_difference": -0.113, "mean_absolute_difference_as_percent_of_the_mean_size": 4.6, "mean_absolute_difference_in_changes_between_members_as_percent_of_their_mean_size": 23.8}, "RPBE against r²SCAN+rVV10": {"on_each_member's_sign": {"agree": 3, "disagree": 0}, "on_each_pair's_order": {"agree": 0, "disagree": 3}, "mean_difference": -1.4, "mean_absolute_difference_as_percent_of_the_mean_size": 56.3, "mean_absolute_difference_in_changes_between_members_as_percent_of_their_mean_size": 195.2}}}]}